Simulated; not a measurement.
{"formula": "SrSiN2", "space_group": "I-42d", "property": "orbital make-up of the electronic states", "method": {"name": "r²SCAN, with Löwdin's projections of the states", "program": "our DFT code", "known_error": "In our tests on 61 crystals, our DFT code and VASP agreed within 0.05 eV on a centre and 1 point on a share nine times in ten, but another choice of orbitals often changes a share by 10 to 60% of itself, and typically moves a centre by 0.1 eV, or by 0.3 for an early metal's d and 0.7 for a metal's p."}, "notes": ["Our DFT code projects the states on free atoms' orbitals, made orthogonal by Löwdin's method, and our own script averages over energy, so counts and shares are approximate.", "A shell's centre is the mean energy of the middle 80% of its filled states, over all its element's atoms, and its marks are the means around their 10% and 90% points. Its count includes its share of the bonds, so a formally empty shell has one too.", "What a shell has below the lowest energy that is counted, as in the 2s bands of N, O and F, is left out, so its count can be short.", "Energies are from the valence-band top, and states are counted down to −12 eV. A shell may have gaps between its marks, so its centre is a mean and needn't be a level. Weight in a distant band can pull a mark far out, and the centre too.", "The shares of the highest filled and the lowest empty state are means over any states that are degenerate with them. Those within 0.3 eV can differ, since a flatter band nearby can outweigh that state.", "The rest of the states lies in shells that aren't named, such as most elements' outer s, or in no orbital, as between the atoms. Most metals' empty p shells aren't projected on, so their neighbours' counts and shares take in part of that weight.", "The empty d shell of Sr is projected on for the shares, and not for the counts.", "The d shell of Sr is wide enough to take in part of the neighbours' states, so its weight in the filled states can be too high.", "The remaining notes are on the crystal's structure and ground state.", "The gap in r²SCAN is typically 20 to 30% too narrow, by our tests."], "values": {"filled_shells": {"Si 3p": {"electrons_per_atom": 1.2, "centre_eV": -4.42, "lower_mark_eV": -6.4, "upper_mark_eV": -2.0}, "N 2p": {"electrons_per_atom": 4.7, "centre_eV": -2.46, "lower_mark_eV": -6.0, "upper_mark_eV": -0.5}}, "shares_within_0.3_eV_of_the_valence_band_top_percent": {"N 2p": 88, "Sr 4d": 5, "Si 3p": 2, "the rest": 5}, "shares_within_0.3_eV_of_the_conduction_band_bottom_percent": {"Sr 4d": 78, "Si 3p": 6, "N 2p": 5, "the rest": 11}, "shares_of_the_highest_filled_state_percent": {"N 2p": 87, "Sr 4d": 6, "Si 3p": 3, "the rest": 4}, "shares_of_the_lowest_empty_state_percent": {"Sr 4d": 80, "Si 3p": 6, "N 2p": 2, "the rest": 12}}, "structure": {"cell": {"a": 5.415, "c": 7.164}, "sites": [["Sr", "4a", 0, 0, 0], ["Si", "4b", 0, 0, 0.5], ["N", "8d", 0.3774, 0.25, 0.125]], "relaxed_in": "r²SCAN", "starting_structure": "a calculated one from the Alexandria database"}, "ground_state": {"method": "r²SCAN", "program": "our DFT code", "energy_above_hull_meV_per_atom": 58, "magnetic_order": "none"}, "notes_on_the_results": {"notes": ["The remaining notes are on the crystal's structure and ground state.", "The crystal lies 58 meV per atom above another structure of this formula, a measured one (COD 4343851) in space group P2_1/c."]}, "run_times": {"this_property": ["Our DFT code, r²SCAN single point with density of states, 2 runs (8 atoms, 7×7×7 k-mesh, 15×15×15 k-mesh for the density of states): 11 to 21 s each on 16 vCPUs.", "Of these, the runs added for the analysis of the shells (methods run: r²SCAN) used 2.9 vCPU-minutes.", "Of these, the runs added for the analysis of the band edges (methods run: r²SCAN) used 5.6 vCPU-minutes.", "A calculation may also rest on runs that weren't added for it."]}}